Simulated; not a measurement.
{"formula": "MgMn2O4", "space_group": "Cm", "property": "relaxed structure and formation energy", "method": {"name": "r²SCAN+U (U = 1.7 eV on Mn)", "program": "dft", "known_error": "On oxides and halides with a U in our tests, it missed measured formation enthalpies by 0.03 eV per atom and volumes by 1% on average. Its competing phases and elements may have used one too. Put on one zero, their energies agreed within 0.13 meV per atom in nine of ten, but about one magnetic run in fifty ended in another state."}, "notes": ["A learned potential took the relaxation's first steps, and DFT finished it. No distortion of lower symmetry was looked for, except any that an order of spins or orbitals brings, so the crystal may be unstable against one.", "The hull is built from a list of measured and predicted phases of these elements, in the same method. Most of those were relaxed by a learned potential and then loosely by DFT, which in a few left the potential's cell as it was.", "The energies of the metals with a U, and of O₂, F₂ and Cl₂, each have a shift that is fitted to measured formation enthalpies.", "A label such as Mg1 counts that element's sites, in the structure's order.", "The formation energy is relative to hcp Mg, Mn's fitted energy and O₂'s fitted energy.", "The relaxed crystal is itself among the listed phases, one from the Materials Project.", "Its gap is called direct or indirect in the zone of the magnetic cell, which is twice as large as the crystal's primitive cell and folds its bands.", "In our tests on oxides, the gap in r²SCAN with a U missed measured ones by 0.5 eV on average, and was about as often too wide as too narrow.", "r²SCAN+U can choose the wrong magnetic order, or give one to a crystal that really has none."], "caution": "Some of these results are doubtful; see the notes after them.", "values": {"formation_energy_eV_per_atom": -2.316, "energy_above_hull_meV_per_atom": 18, "band_gap_eV": 0.79, "gap_is_direct": false, "least_direct_gap_eV": 1.05, "density_g_per_cm3": 4.38, "volume_Å3_per_atom": 10.74, "magnetic_order": "antiferromagnetic", "kind_of_order_is_decided_in_this_method": true, "net_moment_μB_per_formula_unit": 0.0, "dimensions_of_bonding": 3, "is_polar": true, "nearest_neighbours_Å": {"Mn–O": 1.89, "Mg–O": 1.96}, "neighbours": {"Mg1": "6 O (2 at 2.05, 2 at 2.08 and 2 at 2.09 Å) [MgO₆ octahedron, angles 79 to 100°]", "Mg2": "4 O (1 at 1.96, 1 at 1.98 and 2 at 2.02 Å) [MgO₄ tetrahedron]", "Mn1": "6 O at 1.89 to 1.95 Å [MnO₆ octahedron, angles 86 to 93°]", "Mn2": "4 O (1 at 1.99, 1 at 2.02 and 2 at 2.04 Å) [MnO₄ tetrahedron]", "Mn3": "6 O at 1.93 to 2.20 Å [MnO₆ octahedron, uneven bonds, angles 79 to 101°]", "O1": "3 Mn (1 at 1.90 and 2 at 2.20 Å) and 1 Mg at 1.96 Å", "O2 and O5": "2 Mn at 1.94 to 1.97 Å and 2 Mg at 1.98 to 2.09 Å", "O3 and O6": "3 Mn at 1.93 to 2.04 Å and 1 Mg at 2.05 to 2.08 Å", "O4": "4 Mn (1 at 1.89, 1 at 1.99 and 2 at 2.19 Å)"}, "shortest_distances_of_other_pairs_Å": {"Mg–Mn": 2.95, "Mn–Mn": 2.99, "Mg–Mg": 3.44}, "lowest_mixture_of_other_formulas": [{"formula": "MgMn5O8", "space_group": "I-4m2", "share_of_atoms": 0.667, "formation_energy_eV_per_atom": -2.196, "structure_is_from": "the Materials Project"}, {"formula": "Mg2MnO4", "space_group": "P4_122", "share_of_atoms": 0.333, "formation_energy_eV_per_atom": -2.598, "structure_is_by_analogy": true}], "energy_above_that_mixture_meV_per_atom": 14}, "measured": ["Measured on MgMn2O4 (phase not stated): saturation moment per atom 0.029 μB (4.2 K, approximate).", "Measured on MgMn2O4 (I41/amd): volume 10.88 Å³/atom (diffraction)."], "structure": {"cell": {"a": 10.19, "b": 6.014, "c": 6.002, "beta": 125.16}, "sites": [["Mg", "2a", 0, 0, 0], ["Mg", "2a", 0.3756, 0, 0.6034], ["Mn", "2a", -0.0001, 0, 0.5021], ["Mn", "2a", 0.6223, 0, 0.3965], ["Mn", "4b", 0.2491, 0.2497, 0.0013], ["O", "2a", 0.2278, 0, 0.714], ["O", "2a", 0.2447, 0, 0.2005], ["O", "2a", 0.7564, 0, 0.8075], ["O", "2a", 0.773, 0, 0.2867], ["O", "4b", 0.0136, 0.2249, 0.7494], ["O", "4b", 0.4838, 0.2796, 0.2508]], "relaxed_in": "r²SCAN+U (U = 1.7 eV on Mn)", "before_relaxation": {"source": "a calculated one from the Alexandria database", "space_group": "Cm", "cell": {"a": 10.351, "b": 6.093, "c": 6.087, "beta": 125.06}, "sites": [["Mg", "2a", 0, 0, 0], ["Mg", "2a", 0.3754, 0, 0.6044], ["Mn", "2a", 0.0008, 0, 0.5031], ["Mn", "2a", 0.6225, 0, 0.3967], ["Mn", "4b", 0.2489, 0.2493, 0.0013], ["O", "2a", 0.2306, 0, 0.7204], ["O", "2a", 0.2439, 0, 0.2023], ["O", "2a", 0.757, 0, 0.8068], ["O", "2a", 0.7718, 0, 0.2826], ["O", "4b", 0.0132, 0.2261, 0.7509], ["O", "4b", 0.4845, 0.2783, 0.2502]]}}, "notes_on_the_results": {"notes": ["Through its 6 O, Mg1 shares edges with 6 Mn, and corners with 3 Mg (Mg–O–Mg 117 to 122°) and 3 Mn. Through its 4 O, Mg2 shares corners with 3 Mg (Mg–O–Mg 117 to 122°) and 9 Mn. Through their 6 O, Mn1 and Mn3 each share edges with 2 Mg and 4 Mn, and corners with 3 Mg and 3 Mn (Mn–O–Mn 119 to 130°). Through its 4 O, Mn2 shares corners with 3 Mg and 9 Mn (Mn–O–Mn 119 to 130°).", "The crystal lies 18 meV per atom above another structure of this formula, a measured one (COD 1528844) in space group I4_1/amd. That structure has a formation energy of −2.335 eV per atom and 11.0 Å³ per atom, and is listed with 14 atoms in its primitive cell. On its own mesh of k-points, that structure's gap is 1.7 eV in r²SCAN+U (a full calculation may find another magnetic order, and a gap that differs by about 1 eV).", "Occupations of the d shells' natural orbitals, out of 1 for each spin, with U = 1.7 eV on Mn: Mn1, majority 1.00, 0.99 × 2, 0.53, 0.49 and minority 0.33, 0.29, 0.12 × 2, 0.10; Mn2, majority 0.99 × 2, 0.98, 0.97 × 2 and minority 0.09, 0.08, 0.07, 0.04 × 2; Mn3, majority 1.00, 0.99 × 2, 0.98, 0.48 and minority 0.24, 0.16, 0.08, 0.06, 0.05.", "The electrons with a U may settle in several states, and this is the lowest that a search found in this cell."]}, "run_times": {"relaxation_and_ground_state": ["The learned potential PET-OMat, first guess at the structure, which DFT may not use (14 atoms): 9 s on 4 vCPUs (AMD EPYC).", "r²SCAN+U single point, 13 runs (spin-polarised): from 14 s (28 atoms, 18 k-points, light settings) to 40 s (14 atoms, 4×4×4 k-mesh) on 4 vCPUs (AMD EPYC), summing to 5.9 min.", "r²SCAN+U single point, 18 runs (spin-polarised): from 7 s (28 atoms, 64 k-points, light settings) to 33 s (28 atoms, 120 k-points) on 16 vCPUs (AMD EPYC), summing to 5.0 min.", "r²SCAN+U search for the lowest filling of the orbitals, 2 runs (spin-polarised, light settings): 23 s (28 atoms, 15 k-points) and 37 s (14 atoms, 16 k-points) on 4 vCPUs (AMD EPYC).", "r²SCAN+U relaxation, 3 runs (spin-polarised): from 24 s (14 atoms, 5×5×5 k-mesh, 8 steps) to 36 s (28 atoms, 64 k-points, 6 steps) on 16 vCPUs (AMD EPYC), summing to 87 s.", "r²SCAN+U single point with band energies, 3 runs (28 atoms, 120 k-points, spin-polarised): from 29 s (bands at 30 k-points) to 94 s (bands at 150 k-points) on 16 vCPUs (AMD EPYC), summing to 2.7 min.", "Together these used 2.9 vCPU-hours."]}}